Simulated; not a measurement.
{"layers_of": "F", "formula": "F", "series": "Only the coverage changes.", "face": "Ti₅Si₃(0001)", "about": "Part of a network of reactions for the thermal atomic layer deposition of Ti5Si3 on itself. The slab was cut from the crystal at rev-vdW-DF2's lattice (a = 7.444, c = 5.105 Å), and is 7.7 Å thick, with its lowest 53% of atoms held and Si and Ti outermost. In rev-vdW-DF2 it had the lowest surface energy of 13 endings of 3 low-index faces that aren't polar, each in its smallest cell, at chemical potentials midway between those of the film's equilibria with its two neighbouring solids. It's a magnet in rev-vdW-DF2, with up to 0.3 μB on an atom, and the learned potentials that proposed its structures take no spin. In rev-vdW-DF2's tests of this slab with Cl, CO and an adatom, a finer k-mesh than the energies' moved an energy of adsorption by up to 0.005 eV (0.2%), and more held layers by 0.08 eV (3.8%), where the percentages are of those energies' mean size. The moments lie in the slab's held underside, and the calculated crystal has none. They vary by a few μB a cell with the method and the k-mesh, at little cost in energy. r²SCAN+rVV10 would make the clean slab a stronger magnet, and 10 meV an atom lower than without spin, but that state isn't used.", "method": "Plane-wave PAW DFT in our DFT code. rev-vdW-DF2 made the structures and vibrations, from starts that learned potentials proposed, and r²SCAN+rVV10, optB88-vdW and RPBE are single points on those structures. optB88-vdW is close kin to rev-vdW-DF2, so their agreement shows little. RPBE has no dispersion, so it binds large fragments too weakly, to the slab and to each other. A star marks what is adsorbed. Energies are electronic, with no zero-point energy unless they say so. PET-MAD ran with D3 dispersion. The slab is Ti54Si36, with its lowest 48 atoms held, in a cell of 1.44 nm² by 22.5 Å, with a dipole correction. Its k-mesh is 2×2 shifted for structures and 3×3 shifted for energies, which are extrapolated from a Gaussian smearing of 0.2 eV. Each energy had a search for lower electronic states. rev-vdW-DF2's also tested for a magnet, and the other methods have spin only where it found one. Each layer is the lowest that was found with every copy whole and touching the slab, and with no atom of the slab over about 1.8 Å from its site. It has to repeat with the cell, so an order that doesn't fit is missed. Copies may not come within bonding distance, of about 1.25 single bonds, except by metal, Si or B atoms, or as bare P. Nothing here tests a layer against breaking up, or against a compound of the film.", "known_errors": ["Against 9 binding energies of H, O and small molecules on Ru, Rh and Ir, derived from measurements, the mean absolute error was 0.33 eV (29% of the mean size) in rev-vdW-DF2, 0.49 (43%) in r²SCAN+rVV10, 0.33 (29%) in optB88-vdW and 0.29 (25%) in RPBE. In rev-vdW-DF2, all of them were too strong. RPBE's error is mostly that of NH₃ and two alkanes, which it binds too weakly or not at all. In rev-vdW-DF2, 7 differences between them of over 0.2 eV (0.61 on average) were 25% off, and 100% had the right sign. So rev-vdW-DF2 missed our pass mark (0.2 eV and 25%, with differences under 50% off and 85% right in sign). Trends between faces are barely tested. No measured case had a halogen, a precursor or a large ligand, or was on Mo or a compound.", "Against the 7 densest layers seen in vacuum on Ru and Rh, the mean absolute error was 0.10 of a layer (17% of the mean size) in rev-vdW-DF2, 0.14 (23%) in r²SCAN+rVV10, 0.10 (17%) in optB88-vdW and 0.08 (14%) in RPBE. Ours end where one more molecule binds by under 30 kT, partly at assumed temperatures, and Cl's and Br's were 56% and 31% too dense in rev-vdW-DF2, though slow sticking may limit the measured ones. Against 2 measured falls of binding with coverage on Ru, the mean absolute error was 0.18 eV (41% of the mean size) in rev-vdW-DF2, 0.15 (34%) in r²SCAN+rVV10, 0.18 (40%) in optB88-vdW and 0.07 (16%) in RPBE. So rev-vdW-DF2 met our pass mark (20% in the layers, and 0.2 eV and 50% in the falls). No measured case was of a large ligand, or on Mo or a compound.", "For 42 random fragments and faces, a search twice as long from another seed differed by 0.010 eV a copy on average over 216 counts (4% of their mean change with coverage), and 0.24 at worst, where no atom of the slab had moved by over 0.8 Å. Where one had, it was 0.037 eV a copy on average over 69 counts (11% of their mean change with coverage), and 0.23 at worst.", "In 54 random cases with no spin in the narrower cells, VASP's r²SCAN+rVV10 gave the changes in a copy's mean energy with coverage within 0.011 eV of this program's on average (2.4% of their mean size), and 0.05 eV at worst."], "search": "At each count the learned potential PET-MAD began 64 to 96 relaxations, of ordered and random arrangements and of changes to the lowest. Another learned potential also ranked the lowest, with short anneals. DFT relaxed up to 4 of each count, and a lower one may exist.", "reaction": "½ F2(g) → F*", "how_to_read": "A further copy's energy is the mean for those added since the row before. Structures have z from the clean slab's highest atom. Only the last listed copy vibrates, with everything else still, and it needn't be a typical one.", "clean_face_in_rev-vdW-DF2": {"sides_Å": [[12.89, 0.0], [-6.45, 11.17]], "repeats_of_its_smallest_cell": 3, "work_function_eV": 4.54, "highest_atoms_Å": "Ti 4.30 7.44 -1.13; Ti 4.30 0.00 -1.13; Ti -2.15 3.72 -1.13; Ti 2.15 3.72 -1.13; Ti -4.30 7.44 -1.14; Ti 8.60 0.00 -1.13; Ti 0.00 5.57 -0.20; Ti 6.45 9.29 -0.20; Ti 6.45 1.84 -0.20; Ti 4.82 4.66 -0.20; Ti -1.62 8.38 -0.20; Ti 11.27 0.94 -0.21; Ti 1.63 8.38 -0.20; Ti 1.63 0.94 -0.20; Ti 8.08 4.66 -0.20; Si 0.00 2.87 0.00; Si 6.45 6.60 0.00; Si 0.00 10.32 0.00; Si 2.49 6.01 0.00; Si -3.96 9.73 0.00; Si 8.94 2.28 0.00; Si 3.96 9.73 0.00; Si 3.96 2.28 0.00; Si -2.49 6.01 0.00"}, "layers": [{"copies": 1, "per_nm²": 0.7, "each_further_copy_eV": {"rev-vdW-DF2": -5.32, "r²SCAN+rVV10": -5.59, "optB88-vdW": -5.35, "RPBE": -4.82, "range": "0.77 eV, 15% of their mean size (0.27 eV without RPBE)", "signs": "agree"}, "in_rev-vdW-DF2": {"copies_by_their_bonds": {"F to 3 Ti": 1}, "bonds_to_the_slab_Å": {"F–Ti": "2.11"}, "mean_bader_charge_e": -0.79, "work_function_eV": 4.47, "moment_of_the_cell_μB": {"clean": 2.07, "with_it": 3.43}, "largest_move_of_a_slab_atom_Å": 0.17, "the_last_copy's_wavenumbers_cm-1": "289 289 305", "structure_Å": "F 0.00 7.44 0.92"}}, {"copies": 3, "per_nm²": 2.1, "each_further_copy_eV": {"rev-vdW-DF2": -5.3, "r²SCAN+rVV10": -5.59, "optB88-vdW": -5.34, "RPBE": -4.79, "range": "0.80 eV, 15% of their mean size (0.29 eV without RPBE)", "signs": "agree"}, "mean_of_all_copies_eV": {"rev-vdW-DF2": -5.31, "r²SCAN+rVV10": -5.59, "optB88-vdW": -5.34, "RPBE": -4.8}, "in_rev-vdW-DF2": {"copies_by_their_bonds": {"F to 3 Ti": 3}, "bonds_to_the_slab_Å": {"F–Ti": "2.11"}, "to_the_nearest_other_copy_Å": "7.44", "mean_bader_charge_e": -0.79, "work_function_eV": 4.35, "moment_of_the_cell_μB": {"clean": 2.07, "with_it": 1.26}, "largest_move_of_a_slab_atom_Å": 0.13, "the_last_copy's_wavenumbers_cm-1": "292 292 306", "structure_Å": "F 0.00 7.44 0.95; F 6.45 3.72 0.95; F 12.89 0.00 0.95"}}, {"copies": 6, "per_nm²": 4.2, "each_further_copy_eV": {"rev-vdW-DF2": -4.25, "r²SCAN+rVV10": -4.45, "optB88-vdW": -4.32, "RPBE": -4.0, "range": "0.45 eV, 11% of their mean size (0.20 eV without RPBE)", "signs": "agree"}, "mean_of_all_copies_eV": {"rev-vdW-DF2": -4.78, "r²SCAN+rVV10": -5.02, "optB88-vdW": -4.83, "RPBE": -4.4}, "in_rev-vdW-DF2": {"copies_by_their_bonds": {"F to 3 Ti": 3, "F to 1 Ti": 3}, "bonds_to_the_slab_Å": {"F–Ti": "1.79 to 2.14"}, "to_the_nearest_other_copy_Å": "2.69", "mean_bader_charge_e": -0.7, "work_function_eV": 5.31, "moment_of_the_cell_μB": {"clean": 2.07, "with_it": 1.17}, "largest_move_of_a_slab_atom_Å": 0.49, "the_last_copy_is_bonded": "F to 1 Ti", "the_last_copy's_wavenumbers_cm-1": "112 150 565", "structure_Å": "F 0.00 7.58 0.98; F 6.45 11.30 0.98; F 6.45 3.86 0.98; F 6.45 8.82 2.01; F 6.45 1.37 2.01; F 0.00 5.10 2.01"}}, {"copies": 9, "per_nm²": 6.3, "each_further_copy_eV": {"rev-vdW-DF2": -4.03, "r²SCAN+rVV10": -4.21, "optB88-vdW": -4.11, "RPBE": -3.78, "range": "0.43 eV, 11% of their mean size (0.18 eV without RPBE)", "signs": "agree"}, "mean_of_all_copies_eV": {"rev-vdW-DF2": -4.53, "r²SCAN+rVV10": -4.75, "optB88-vdW": -4.59, "RPBE": -4.19}, "in_rev-vdW-DF2": {"copies_by_their_bonds": {"F to 1 Ti": 6, "F to 3 Ti": 3}, "bonds_to_the_slab_Å": {"F–Ti": "1.78 to 2.10"}, "to_the_nearest_other_copy_Å": "2.66", "mean_bader_charge_e": -0.66, "work_function_eV": 6.15, "moment_of_the_cell_μB": {"clean": 2.07, "with_it": 1.16}, "largest_move_of_a_slab_atom_Å": 0.49, "the_last_copy_is_bonded": "F to 1 Ti", "the_last_copy's_wavenumbers_cm-1": "109 154 581", "structure_Å": "F -2.05 8.73 1.98; F 10.85 1.28 1.98; F 4.40 5.01 1.98; F 6.57 3.79 1.02; F 0.12 7.52 1.02; F 6.57 11.24 1.02; F 6.54 8.75 1.98; F 6.54 1.31 1.98; F 0.09 5.03 1.97"}}, {"copies": 12, "per_nm²": 8.3, "each_further_copy_eV": {"rev-vdW-DF2": -3.71, "r²SCAN+rVV10": -3.86, "optB88-vdW": -3.79, "RPBE": -3.44, "range": "0.42 eV, 11% of their mean size (0.15 eV without RPBE)", "signs": "agree"}, "mean_of_all_copies_eV": {"rev-vdW-DF2": -4.32, "r²SCAN+rVV10": -4.53, "optB88-vdW": -4.39, "RPBE": -4.01}, "in_rev-vdW-DF2": {"copies_by_their_bonds": {"F to 1 Ti": 9, "F to 3 Ti": 3}, "bonds_to_the_slab_Å": {"F–Ti": "1.77 to 2.04"}, "to_the_nearest_other_copy_Å": "2.61", "work_function_eV": 6.86, "moment_of_the_cell_μB": {"clean": 2.07, "with_it": 1.13}, "largest_move_of_a_slab_atom_Å": 0.49, "the_last_copy_is_bonded": "F to 1 Ti", "the_last_copy's_wavenumbers_cm-1": "104 162 590", "structure_Å": "F 0.00 7.44 1.07; F 0.00 4.99 1.97; F 6.45 1.27 1.97; F 6.45 8.71 1.97; F 0.00 0.00 1.07; F 10.77 1.23 1.96; F 4.32 4.95 1.96; F 6.45 3.72 1.07; F 2.13 8.67 1.97; F -2.12 8.67 1.96; F 2.12 1.23 1.97; F 8.57 4.95 1.97"}}, {"copies": 15, "per_nm²": 10.4, "each_further_copy_eV": {"rev-vdW-DF2": -3.22, "r²SCAN+rVV10": -3.44, "optB88-vdW": -3.26, "RPBE": -2.68, "range": "0.76 eV, 24% of their mean size (0.22 eV without RPBE)", "signs": "agree"}, "mean_of_all_copies_eV": {"rev-vdW-DF2": -4.1, "r²SCAN+rVV10": -4.31, "optB88-vdW": -4.16, "RPBE": -3.74}, "in_rev-vdW-DF2": {"copies_by_their_bonds": {"F to 1 Ti": 7, "F to 1 Si and 1 Ti": 5, "F to 3 Ti": 3}, "bonds_to_the_slab_Å": {"F–Si": "1.71 to 1.75", "F–Ti": "1.76 to 2.27"}, "to_the_nearest_other_copy_Å": "2.42 to 2.68", "mean_bader_charge_e": -0.7, "work_function_eV": 6.63, "moment_of_the_cell_μB": {"clean": 2.07, "with_it": 1.04}, "largest_move_of_a_slab_atom_Å": 0.66, "the_last_copy_is_bonded": "F to 3 Ti", "the_last_copy's_wavenumbers_cm-1": "278 390 408", "structure_Å": "F 1.91 5.81 1.45; F 4.85 9.41 1.42; F 6.50 1.30 1.87; F -1.99 8.63 1.86; F 10.84 1.30 1.87; F -0.53 4.84 2.04; F 5.77 6.02 1.33; F 6.43 11.15 0.84; F -4.82 9.43 1.36; F 4.13 3.22 1.37; F 6.46 3.72 0.83; F 2.05 1.24 1.79; F 8.57 4.92 1.84; F 2.09 8.74 1.79; F 0.09 7.39 0.95"}}, {"copies": 18, "per_nm²": 12.5, "mean_of_all_copies_eV": {"rev-vdW-DF2": -4.02, "r²SCAN+rVV10": -4.24, "optB88-vdW": -4.08, "RPBE": -3.63}, "in_rev-vdW-DF2": {"copies_by_their_bonds": {"F to 1 Si and 1 Ti": 9, "F to 1 Si and 2 Ti": 3, "F to 3 Ti": 3, "F to 1 Ti": 2, "F to 1 Si": 1}, "bonds_to_the_slab_Å": {"F–Si": "1.61 to 1.78", "F–Ti": "1.80 to 2.45"}, "to_the_nearest_other_copy_Å": "2.37 to 2.61", "mean_bader_charge_e": -0.8, "work_function_eV": 5.86, "moment_of_the_cell_μB": {"clean": 2.07, "with_it": 0.98}, "largest_move_of_a_slab_atom_Å": 1.19, "the_last_copy_is_bonded": "F to 3 Ti", "the_last_copy's_wavenumbers_cm-1": "276 376 459", "structure_Å": "F 0.72 9.73 1.33; F 4.72 2.45 1.21; F 4.42 9.60 1.29; F 6.39 5.79 1.27; F 3.89 4.98 1.80; F -1.97 8.62 1.70; F 6.41 11.15 0.82; F -1.68 5.70 1.32; F 0.13 7.37 0.79; F 0.69 2.29 1.31; F 6.80 8.65 1.78; F -4.11 10.66 1.38; F 2.90 7.07 0.90; F 1.35 5.38 1.88; F 10.66 1.30 1.60; F 9.39 3.28 0.86; F 8.23 1.50 2.24; F 6.79 3.51 0.77"}}, {"copies": 21, "per_nm²": 14.6, "mean_of_all_copies_eV": {"rev-vdW-DF2": -3.97, "r²SCAN+rVV10": -4.19, "optB88-vdW": -4.03, "RPBE": -3.57}, "in_rev-vdW-DF2": {"copies_by_their_bonds": {"F to 1 Si and 1 Ti": 9, "F to 3 Ti": 3, "F to 1 Ti": 3, "F to 1 Si": 3, "F to 1 Si and 2 Ti": 2, "F to 2 Ti": 1}, "bonds_to_the_slab_Å": {"F–Si": "1.60 to 1.86", "F–Ti": "1.78 to 2.28"}, "to_the_nearest_other_copy_Å": "2.36 to 2.68", "mean_bader_charge_e": -0.78, "work_function_eV": 6.14, "moment_of_the_cell_μB": {"clean": 2.07, "with_it": 1.05}, "largest_move_of_a_slab_atom_Å": 1.49, "the_last_copy_is_bonded": "F to 1 Si and 1 Ti", "the_last_copy's_wavenumbers_cm-1": "205 246 498", "structure_Å": "F 0.16 7.30 0.79; F 1.97 5.36 1.25; F -0.52 4.77 2.04; F 10.37 2.33 2.52; F 2.42 7.73 1.79; F 8.80 4.20 1.91; F 9.16 6.47 0.68; F -1.98 8.49 1.65; F 4.14 5.96 2.33; F 0.59 9.74 1.31; F 3.66 3.53 0.66; F 2.48 1.70 1.69; F 12.82 0.07 0.93; F 8.07 1.94 1.44; F 9.79 0.52 0.65; F 6.73 6.01 1.27; F 6.86 8.61 1.73; F 6.47 3.67 0.73; F 4.97 1.85 2.04; F 4.53 9.55 1.27; F -4.20 10.38 1.31"}}, {"copies": 26, "per_nm²": 18.1, "mean_of_all_copies_eV": {"rev-vdW-DF2": -3.71, "r²SCAN+rVV10": -3.96, "optB88-vdW": -3.77, "RPBE": -3.26}, "in_rev-vdW-DF2": {"copies_by_their_bonds": {"F to 1 Si and 1 Ti": 10, "F to 1 Si and 2 Ti": 9, "F to 3 Ti": 3, "F to 1 Ti": 3, "F to 1 Si": 1}, "bonds_to_the_slab_Å": {"F–Si": "1.60 to 2.29", "F–Ti": "1.80 to 2.53"}, "to_the_nearest_other_copy_Å": "2.26 to 2.63", "mean_bader_charge_e": -0.78, "work_function_eV": 6.18, "moment_of_the_cell_μB": {"clean": 2.07, "with_it": 1.01}, "largest_move_of_a_slab_atom_Å": 1.58, "the_last_copy_is_bonded": "F to 1 Si and 1 Ti", "the_last_copy's_wavenumbers_cm-1": "329 369 471", "structure_Å": "F 12.60 0.11 0.74; F 3.37 7.00 0.87; F 0.14 7.44 1.00; F -3.56 8.27 0.77; F 3.28 4.57 0.44; F 6.84 3.65 0.83; F -2.44 10.24 0.72; F 1.48 5.60 1.41; F 4.81 2.40 1.28; F 1.95 9.12 1.65; F -1.45 8.75 2.29; F 8.24 1.99 1.70; F 5.66 7.64 0.71; F 7.59 6.19 1.29; F -0.09 11.36 1.34; F -0.63 4.32 1.34; F -1.98 6.41 1.17; F 10.63 2.23 2.49; F 2.62 2.40 0.51; F -4.31 11.24 1.51; F 0.44 2.26 1.34; F 5.27 5.34 1.42; F 3.23 11.73 0.62; F 4.48 9.64 1.14; F 9.17 4.23 1.87; F 7.43 9.26 1.52"}}], "denser_layers": "The search stopped once further copies bound over 3.5 eV more weakly than a lone one on PET-MAD. The last rows may lie past any real saturation.", "unevenness": "In rev-vdW-DF2 these counts lie above patches of a thinner and a denser layer: 15 (0.79 eV a cell), 18 (0.44 eV a cell). Either the copies gather into islands, or the denser layer rebuilds the face, or the cell or the search missed a lower arrangement.", "lower_structures": ["In rev-vdW-DF2, with 26 in the cell, a start in which one of the slab's atoms left its site ended 0.47 eV a cell lower, so that layer is at best metastable."], "whether_the_methods_agree_on_further_copies": {"margin_eV": 0.05, "on_each_member's_sign": {"agree": 6, "disagree": 0}, "on_each_pair's_order": {"agree": 14, "disagree": 0, "too_close_to_tell": 1}}, "doubts": ["Some of these results are doubtful; see the notes after them."], "notes_on_the_results": {"doubts": ["The layer of 1 has no spin in r²SCAN+rVV10, which would make the slab a stronger magnet. Its energy includes rev-vdW-DF2's change with spin less the clean slab's, of -0.04 eV.", "The layer of 1 had the program's warning on its electronic state: unconfirmed state.", "The layer of 3 has no spin in r²SCAN+rVV10, which would make the slab a stronger magnet. Its energy includes rev-vdW-DF2's change with spin less the clean slab's, of 0.00 eV.", "The layer of 3 had the program's warning on its electronic state: unconfirmed state.", "The layer of 6 has no spin in r²SCAN+rVV10, which would make the slab a stronger magnet. Its energy includes rev-vdW-DF2's change with spin less the clean slab's, of -0.01 eV.", "The layer of 9 has no spin in r²SCAN+rVV10, which would make the slab a stronger magnet. Its energy includes rev-vdW-DF2's change with spin less the clean slab's, of -0.01 eV.", "The layer of 12 has no spin in r²SCAN+rVV10, which would make the slab a stronger magnet. Its energy includes rev-vdW-DF2's change with spin less the clean slab's, of -0.02 eV.", "The layer of 15 has no spin in r²SCAN+rVV10, which would make the slab a stronger magnet. Its energy includes rev-vdW-DF2's change with spin less the clean slab's, of -0.01 eV.", "The layer of 15 had the program's warning on its electronic state: unconfirmed state.", "The layer of 18 has no spin in r²SCAN+rVV10, which would make the slab a stronger magnet. Its energy includes rev-vdW-DF2's change with spin less the clean slab's, of 0.00 eV.", "The layer of 18 had the program's warning on its electronic state: unconfirmed state.", "The layer of 21 has no spin in r²SCAN+rVV10, which would make the slab a stronger magnet. Its energy includes rev-vdW-DF2's change with spin less the clean slab's, of 0.00 eV.", "The layer of 26 has no spin in r²SCAN+rVV10, which would make the slab a stronger magnet. Its energy includes rev-vdW-DF2's change with spin less the clean slab's, of 0.01 eV.", "The layer of 26 had the program's warning on its electronic state: unconfirmed state.", "The layer of 25 has no energy. In DFT one of the slab's atoms left its site.", "With 18, 21, 26 in the cell, atoms of the slab move by up to 1.6 Å, which the listed structures don't show. So those energies include a lifting of atoms or a rebuilding of the face, which wasn't searched for itself. They can lie several eV a cell above the lowest, so no further copy's energy is listed between such a row and the next."]}, "run_times": ["a search for a fragment's layers with the learned potential PET-MAD (120 atoms): 5,879 s on 16 vCPUs (Intel Xeon).", "anneals by molecular dynamics, and relaxations with a learned potential, and not DFT, 10 runs (91 to 116 atoms): 80 to 119 s each on one shared H100.", "relaxations with a learned potential, and not DFT, 10 runs (91 to 116 atoms): 1 to 5 s each on one shared H100.", "rev-vdW-DF2 relaxation of a slab in our DFT code, 40 runs (90 to 116 atoms): 239 to 4,427 s each on 16 vCPUs (AMD EPYC, Intel Xeon).", "rev-vdW-DF2 single point on a slab in our DFT code, with a search for lower electronic states, 16 runs (90 to 116 atoms): 57 to 2,552 s each on 16 vCPUs (AMD EPYC, Intel Xeon).", "r²SCAN+rVV10 single point on a slab in our DFT code, with a search for lower electronic states, 10 runs (90 to 116 atoms): 155 to 594 s each on 16 vCPUs (AMD EPYC, Intel Xeon).", "optB88-vdW single point on a slab in our DFT code, with a search for lower electronic states, 5 runs (90 to 99 atoms): 576 to 1,603 s each on 16 vCPUs (AMD EPYC, Intel Xeon).", "RPBE single point on a slab in our DFT code, with a search for lower electronic states, 5 runs (90 to 99 atoms): 799 to 1,427 s each on 16 vCPUs (AMD EPYC, Intel Xeon).", "rev-vdW-DF2 force constants of an adsorbate by finite differences in our DFT code, 9 runs (91 to 116 atoms): 239 to 501 s each on 16 vCPUs (AMD EPYC, Intel Xeon).", "rev-vdW-DF2 single point on a slab in our DFT code, with a search for lower electronic states, 5 runs (102 to 116 atoms): 795 to 2,034 s each on 32 vCPUs (AMD EPYC, Intel Xeon).", "optB88-vdW single point on a slab in our DFT code, with a search for lower electronic states, 5 runs (102 to 116 atoms): 390 to 1,009 s each on 32 vCPUs (AMD EPYC, Intel Xeon).", "RPBE single point on a slab in our DFT code, with a search for lower electronic states, 5 runs (102 to 116 atoms): 504 to 1,677 s each on 32 vCPUs (AMD EPYC, Intel Xeon)."]}